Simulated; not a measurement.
{"formula": "ScCo3Ge2", "space_group": "P6/mmm", "property": "magnetic ground state among collinear orders", "method": {"name": "r²SCAN", "program": "dft", "known_error": "On metals of V to Ni other than oxides and halides in our tests, it told rightly whether a magnet has a net moment or is an antiferromagnet in 82 of 96, made strong magnets' net moments 14% too large on average, and gave moments to 13 of 22 that have no magnetic order. Its competing phases and elements may have used any of our builds. Put on one zero, their energies agreed within 0.13 meV per atom in nine of ten, but about one magnetic run in fifty ended in another state."}, "notes": ["The moments are spins alone, and a site's is that within a sphere whose radius is about 0.4 of its atom's shortest bond.", "r²SCAN puts the magnetic metals Cr, Fe and Co too low in energy beside many of their compounds, so one that has been made can seem unstable, most of all where that element is among its competing phases.", "Plain r²SCAN's moments in the antiferromagnetic metals that we tested were about right where the measured ones are large, but 1 to 2 μB too high where those are about 2 μB or less. Plain r²SCAN also gives moments, small or large, to many metals that have no magnetic order."], "caution": "Some of these results are doubtful; see the notes after them.", "values": {"magnetic_order": "antiferromagnetic", "kind_of_order_is_decided_in_this_method": false, "net_moment_μB_per_formula_unit": 0.0, "site_moments_μB": {"Co": [0.94, -0.94, 0.65, -0.65]}, "list_of_orders": [{"order": "spins opposed in none of the Co–Co pairs at 2.54 Å, all at 3.68 Å and none at 4.40 Å (1.1 μB on Co)", "energy_meV_per_magnetic_atom": -18.5}, {"order": "the ground state's order (spins opposed in 2/3 of the Co–Co pairs at 2.54 Å, all at 3.68 Å and 2/3 at 4.40 Å)", "energy_meV_per_magnetic_atom": -16.8}, {"order": "spins opposed in 2/3 of the Co–Co pairs at 2.54 Å, all at 3.68 Å and 1/3 at 4.40 Å (0.2 to 0.7 μB on Co)", "energy_meV_per_magnetic_atom": -4.2}, {"order": "parallel spins (0.3 μB on Co)", "energy_meV_per_magnetic_atom": 0}]}, "structure": {"cell": {"a": 5.08, "c": 3.678}, "sites": [["Sc", "1a", 0, 0, 0], ["Co", "3g", 0.5, 0, 0.5], ["Ge", "2c", "1/3", "2/3", 0]], "relaxed_in": "r²SCAN", "starting_structure": "a calculated one from the Alexandria database"}, "ground_state": {"method": "r²SCAN", "program": "dft", "energy_above_hull_meV_per_atom": 111}, "notes_on_the_results": {"notes": ["By their coarse meshes of k-points, the list's energies can be several meV off.", "The magnetic order is undecided, since the lowest states are too close to rank with confidence. The values are for one of them. Spins are opposed in 2/3 of the Co–Co pairs at 2.54 Å and in all at 3.68 Å.", "This is the lowest state found from 14 collinear starts. The list's distances and energies, per Co, are from rougher runs with fewer k-points, on one structure close to the final one. With the two compared states relaxed and with the full k-points, this state lies 3.3 meV per Co below the state without moments. The order that is lowest in the list ends 0.8 meV per Co above this one. The list leaves out further states, from +0.1 up.", "In its magnetic order, a distortion strains the crystal by up to 0.8%, which is averaged out in the structure that is given."]}}